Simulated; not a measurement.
{"formula": "Ga2Te5", "space_group": "C2/m", "property": "refractive index and optical absorption", "method": {"name": "r²SCAN+rVV10 by independent particles, moved to HSE06's gap, without excitons, local fields, phonons or spin–orbit coupling", "program": "dft", "known_error": "In our tests on 54 crystals with direct gaps over 1.2 eV, it missed the refractive index measured below the gap by 3% on average, while Abbe numbers were about a quarter too high, and absorption near the edge was often only half the measured."}, "notes": ["Local fields would lower the index and the absorption most for light polarised perpendicular to its layers. In our tests on four layered semiconductors, that index less the one within the layers was 0.2 to 0.6 too high, so a large birefringence may be half the real one, and a small one many times too small or of the wrong sign. If p, d or f levels of Te form a band edge, spin–orbit coupling mixes them, which can brighten a weak or forbidden transition, though not one that parity forbids, and can shrink the spread between polarisations.", "Coordinates of k are in the reciprocal axes of the conventional cell.", "The remaining notes are on the crystal's structure and ground state.", "Without spin–orbit coupling, a narrow gap in r²SCAN+rVV10 of a compound of Sb, Te, Hg or Tl can be too wide as well as too narrow."], "caution": "Some of these results are doubtful; see the notes after them.", "structure": {"cell": {"a": 13.363, "b": 4.172, "c": 9.955, "beta": 126.14}, "sites": [["Ga", "4i", 0.3773, 0, 0.5954], ["Te", "2a", 0, 0, 0], ["Te", "4i", 0.1819, 0, 0.6084], ["Te", "4i", 0.4085, 0, 0.1226]], "relaxed_in": "r²SCAN+rVV10", "starting_structure": "a calculated one from the Alexandria database"}, "values": {"refractive_index_at_long_wavelengths": 3.56, "electronic_permittivity": 12.8, "refractive_index_at_589_nm": 4.91, "refractive_index_at_589_nm_by_polarisation": {"at 58° from a": 3.24, "at 22° from c": 5.21, "along b": 6.27}, "birefringence_at_long_wavelengths": 0.914, "birefringence_at_589_nm": 3.023, "abbe_number": null, "onset_of_direct_absorption_at_1_per_μm_eV": 1.25, "onset_above_band_gap_eV": 0.44, "onset_of_direct_absorption_at_10_per_μm_eV": 2.01, "direct_absorption_at_589_nm_per_μm": 16, "efficiency_of_an_ideal_solar_cell_0.5_μm_thick_by_direct_absorption_percent": 17.2}, "ground_state": {"method": "r²SCAN+rVV10", "program": "dft", "energy_above_hull_meV_per_atom": 7, "magnetic_order": "none"}, "notes_on_the_results": {"notes": ["Every transition is moved up by 0.34 eV, which makes the least direct gap 1.22 eV, as in HSE06. The band gap in HSE06 is 0.81 eV, and without phonons nothing is absorbed between the two.", "The transition across r²SCAN+rVV10's least direct gap, at a point near k = (0.9, 0, −0.19), is weak: its Kane energy 2|p|²/m is 0.11 eV, as a mean over polarisations. The first transition at that point whose mean Kane energy is 1 eV or more lies 0.90 eV higher.", "Some polarisation reaches 1 per μm at 1.23 eV, and at 1.51 eV all of them do, a spread of 0.28 eV. The first polarisation lies at 7° from c and the last along b, 90° apart.", "Up to 8 eV, the mean ε₂, smoothed, has peaks of 20 at 2.6 eV and 19 at 3.5 eV.", "Light of 589 nm lies above the direct gap, so the index there is the real part of a complex one, which we haven't tested and which can change fast with the wavelength. The mean index rises by 0.1554 from 656 to 486 nm, for an Abbe number of 25.2, which doesn't count, since the crystal absorbs at or near those wavelengths.", "The mean indices, the absorption, its onsets and the efficiency are from n and k averaged over the three principal polarisations, whose permittivities are the eigenvalues of the complex tensor. The electronic permittivity is the mean of those eigenvalues in the static limit, and so needn't be the mean index squared. At 589 nm the three polarisations have indices of 3.25, 5.20 and 6.27, and coefficients 4πk/λ of 4.2, 16 and 29 per μm. The onsets that are given for single polarisations are for linear ones, which needn't be these. Where the polarisations differ much, a real film or powder can be far from their mean, depending on its grains' size and orientation.", "Sunlight (AM1.5G) offers 54.0 mA/cm² above the band gap of 0.81 eV, of which a film 500 nm thick on a mirror, with no reflection at its front, absorbs 36.4 by direct transitions. With only the radiative loss of a perfect absorber with that gap, a film's efficiency would be 17.2%. With so indirect a gap a real film also absorbs with a phonon's help, as silicon does, and could be far more efficient.", "Spin–orbit coupling, which is left out, narrows the least direct gap by 0.15 eV, and may move the onsets by as much.", "The onsets share the error of HSE06's gap. In our tests on 27 semiconductors to which it gave under 1 eV, HSE06 missed the measured gap by 0.2 eV on average.", "The remaining notes are on the crystal's structure and ground state.", "The crystal lies 7 meV per atom above another structure of this formula, one from the Materials Project in space group I4/m."]}, "run_times": {"this_property": ["HSE06 single point with band energies (7 atoms, 81 k-points, bands at 8 k-points): 27 s on 16 vCPUs (AMD EPYC).", "r²SCAN+rVV10 single point with independent-particle optics, 2 runs (7 atoms, 180 k-points): 29 s (1 k-point for the optics, 12 empty bands) and 6.7 min (40 empty bands) on 4 vCPUs (AMD EPYC).", "Together these used 36 vCPU-minutes."]}}